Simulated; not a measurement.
{"formula": "GeSeCl2", "space_group": "Pnna", "property": "effective masses", "method": {"name": "r²SCAN+rVV10 without spin–orbit coupling or phonons, as the bare bands' conductivity masses, averaged over each edge's carriers at 300 K", "program": "The DFT code and BoltzTraP2 26.3.1", "known_error": "In our tests against HSE06 with spin–orbit coupling, r²SCAN's mean masses were 8% off for the electrons of 12 semiconductors and 13% off for the holes of nine, which were mostly too light."}, "notes": ["A carrier's mass is the harmonic mean over directions.", "The distance to the next band is the least at one k-point, among the states within 0.1 eV of the edge.", "Spin–orbit coupling splits a degenerate valence top, and can make the holes' density-of-states mass lighter.", "Coordinates of k are in the reciprocal axes of the conventional cell.", "The remaining notes are on the crystal's structure and ground state.", "The gap of a halide in r²SCAN+rVV10 is typically 25 to 35% too narrow, by our tests."], "caution": "Some of these results are doubtful; see the notes after them.", "structure": {"cell": {"a": 5.68, "b": 5.368, "c": 15.02}, "sites": [["Ge", "4c", 0.25, 0, 0.1702], ["Se", "4d", -0.0158, 0.25, 0.25], ["Cl", "8e", 0.0241, 0.7192, 0.4127]], "relaxed_in": "r²SCAN+rVV10", "starting_structure": "a calculated one from the Alexandria database"}, "values": {"electron_mass_mₑ": 0.84, "electron_masses_by_direction_mₑ": {"along b": 0.64, "along a": 0.72, "along c": 1.6}, "electron_density_of_states_mass_mₑ": 1.6, "effective_density_of_conduction_states_at_300_K_per_cm3": 5.3e+19, "conduction_bottom_at": "near k = (0.5, 0.48, 0.5)", "distance_to_the_next_conduction_band_eV": 0.0, "hole_mass_mₑ": 2.7, "hole_masses_by_direction_mₑ": {"along b": 1.9, "along a": 1.9, "along c": 22}, "hole_density_of_states_mass_mₑ": 6.2, "effective_density_of_valence_states_at_300_K_per_cm3": 3.9e+20, "valence_top_at": "near k = (0.5, 0.48, 0.5)", "distance_to_the_next_valence_band_eV": 0.0}, "ground_state": {"method": "r²SCAN+rVV10", "program": "dft", "energy_above_hull_meV_per_atom": 14, "magnetic_order": "none"}, "notes_on_the_results": {"notes": ["Two bands meet at the valence top, to within 5 meV.", "HSE06 puts the conduction bottom at Γ, so the electrons' masses may differ from these.", "HSE06 puts the valence top at Γ, so the holes' masses may differ from these."]}, "run_times": {"this_property": ["r²SCAN+rVV10 single point with band energies, 6 runs (16 atoms, 18 k-points): from 8 s (bands at 33 k-points) to 71 s (bands at 320 k-points) on 16 vCPUs, summing to 3.7 min.", "r²SCAN+rVV10 single point with band energies (16 atoms, 18 k-points, bands at 1 k-point): 20 s on 4 vCPUs (Intel Xeon).", "BoltzTraP2, band interpolation and Boltzmann transport (16 atoms, 8 bands, 577 irreducible k-points): 11 s on 4 vCPUs (AMD EPYC).", "Together these used 61 vCPU-minutes."]}}